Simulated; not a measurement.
{"formula": "Ca2In9Sn", "space_group": "P4/mmm", "property": "electric field gradients and quadrupole couplings", "method": {"name": "r²SCAN", "program": "dft", "known_error": "In our tests on 74 crystals, 83 quadrupole couplings of various elements lay typically 10% from the measured ones, and within 25% four times in five, though small ones can be far off."}, "notes": ["The gradients are for atoms at rest. Vzz is the tensor's principal value of largest size. A coupling is the size of eQVzz/h, for the isotope's tabulated quadrupole moment Q (Stone, IAEA, INDC(NDS)-0833, 2021). A site's number counts its element's sites in the structure's order.", "Spin–orbit coupling is left out, which can move the gradients at and beside In and Sn. In our tests it moved some heavy elements' by next to nothing, and Bi's in Bi₂Se₃ by over half.", "The remaining notes are on the crystal's structure and ground state.", "r²SCAN puts grey tin, the reference for Sn, about 0.1 eV per atom too far below white tin, the metal (against the real difference in Mehl et al., arXiv:2010.07168). So a metal's formation energy can be about 0.1 eV too high for each Sn atom, as our fit to measured intermetallics also finds, with a wide scatter. That changes its energy above the hull only where elemental Sn is a competing phase."], "caution": "Some of these results are doubtful; see the notes after them.", "structure": {"cell": {"a": 4.71, "c": 14.156}, "sites": [["Ca", "2g", 0, 0, 0.3336], ["In", "1c", 0.5, 0.5, 0], ["In", "2e", 0, 0.5, 0.5], ["In", "2h", 0.5, 0.5, 0.338], ["In", "4i", 0, 0.5, 0.1656], ["Sn", "1a", 0, 0, 0]], "relaxed_in": "r²SCAN", "starting_structure": "a calculated one from the Alexandria database"}, "values": {"sites": {"Ca": {"Vzz_1e21_V_per_m2": null}, "In1": {"Vzz_1e21_V_per_m2": -3.63, "asymmetry": 0.0, "Vzz_axis": "along c", "isotope": "115In", "quadrupole_coupling_size_MHz": 67.8, "highest_NQR_line_MHz": 11.3}, "In2": {"Vzz_1e21_V_per_m2": 6.19, "asymmetry": 0.35, "Vzz_axis": "at right angles to c", "isotope": "115In", "quadrupole_coupling_size_MHz": 116, "highest_NQR_line_MHz": 19.1}, "In3": {"Vzz_1e21_V_per_m2": 7.88, "asymmetry": 0.0, "Vzz_axis": "along c", "isotope": "115In", "quadrupole_coupling_size_MHz": 147, "highest_NQR_line_MHz": 24.5}, "In4": {"Vzz_1e21_V_per_m2": 3.49, "asymmetry": 0.76, "Vzz_axis": "at right angles to c", "isotope": "115In", "quadrupole_coupling_size_MHz": 65.2, "highest_NQR_line_MHz": 10.3}, "Sn": {"Vzz_1e21_V_per_m2": 4.94, "asymmetry": 0.0}}}, "ground_state": {"method": "r²SCAN", "program": "dft", "energy_above_hull_meV_per_atom": 57, "magnetic_order": "none"}, "notes_on_the_results": {"notes": ["In 10²¹ V/m², Vzz comes out as +0.09 (asymmetry 0.00) at Ca. That isn't given as a value, since it changes much with the k-points.", "At In1, a coarser mesh of k-points changes the gradient by 10%.", "At In3, a coarser mesh of k-points changes the gradient by 6%.", "At In4, a coarser mesh of k-points changes the gradient by 10%.", "By Löwdin's projections, In1's p orbital along the axis of Vzz holds 0.61 electrons, and the two across it 0.56 each on average; In2's p orbital along the axis of Vzz holds 0.58 electrons, and the two across it 0.71 each on average; In3's p orbital along the axis of Vzz holds 0.55 electrons, and the two across it 0.71 each on average. These counts move charge from anions to cations, so they compare only between sites with like neighbours, and to about 0.03 electron. In our tests an imbalance of under 0.2 electron followed the gradient poorly.", "At Sn, a coarser mesh of k-points may change the gradient by up to a quarter, or by 0.04 × 10²¹ V/m² where it is small."]}, "run_times": {"this_property": ["r²SCAN single point with electric field gradients (12 atoms, 588 k-points): 12 s on 16 vCPUs (AMD EPYC).", "r²SCAN single point with electric field gradients (12 atoms, 288 k-points): 28 s on 4 vCPUs (AMD EPYC).", "r²SCAN single point (12 atoms, 288 k-points): 38 s on 4 vCPUs (AMD EPYC).", "Together these used 7.6 vCPU-minutes."]}}